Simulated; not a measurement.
{"formula": "Sr2CuGaO3S", "space_group": "P4/nmm", "property": "surface energy and band edges", "of": {"face": "(0 0 1)", "termination": "O, with Sr at 0.27 Å beneath it as cut"}, "method": {"name": "r²SCAN on a slab, with HSE06 for the band edges that are marked so", "program": "dft", "known_error": "In our tests on ten faces, ionisation energies were on average 0.4 eV off in HSE06 and 0.8 in r²SCAN, and up to 1.1 and 1.7 too low (MgO), and seven faces' affinities 0.3 and 0.4 eV off on average, and up to 0.9 and 1.2; the surface energy is untested."}, "notes": ["The cut breaks 13.4 Sr–O (2.46 Å) bonds per nm², for the two new faces together.", "The slab is bare and stoichiometric. A learned potential (PET-OMat) chose its cut and starting positions, from which r²SCAN relaxed it, with its middle held. A reconstruction may have been missed.", "The remaining notes are on the crystal's structure and ground state.", "r²SCAN puts Cu's and Ag's filled d levels too high, so such a compound's gap is typically 0.8 to 1.5 eV too narrow, and can close."], "structure": {"origin_choice": 2, "cell": {"a": 3.858, "c": 15.749}, "sites": [["Sr", "2c", 0.25, 0.25, 0.1843], ["Sr", "2c", 0.25, 0.25, 0.4133], ["Cu", "2a", 0.75, 0.25, 0], ["Ga", "2c", 0.25, 0.25, 0.6884], ["O", "2c", 0.25, 0.25, 0.5693], ["O", "4f", 0.75, 0.25, 0.2884], ["S", "2c", 0.25, 0.25, 0.9099]], "relaxed_in": "r²SCAN", "starting_structure": "a calculated one from the Materials Project", "slab": {"atoms": 32, "thickness_A": 31.5, "surface_cell": {"a": 3.86, "b": 3.86, "gamma": 90.0}}}, "values": {"surface_energy_J_per_m2": 0.77, "ionisation_energy_eV": 2.75, "electron_affinity_eV": 1.56, "ionisation_energy_hse06_eV": 3.37, "electron_affinity_hse06_eV": 1.3, "gap_at_face_eV": 1.19, "tensile_surface_stress_averaged_over_directions_N_per_m": 1.7, "outer_atoms_move_out_from_slab_middle_A": {"O": 0.0}}, "ground_state": {"method": "r²SCAN", "program": "dft", "energy_above_hull_meV_per_atom": 15, "magnetic_order": "none"}, "run_times": {"this_property": ["The learned potential PET-OMat, first guess at the structure, which DFT may not use (16 atoms): 9 s on 4 vCPUs (AMD EPYC).", "The learned potential PET-OMat, screening and relaxations of candidate slabs, 3 runs (at most 128 atoms): from 60 s (1 face) to 6.0 min (15 faces) on 16 vCPUs, summing to 8.6 min.", "r²SCAN relaxation in a fixed cell (16 atoms, 25 k-points, cell with vacuum, 4 steps): 19 s on 4 vCPUs (Intel Xeon).", "r²SCAN relaxation in a fixed cell, 5 runs (cell with vacuum): from 24 s (32 atoms, 25 k-points, 2 steps) to 1.9 min (80 atoms, 12 k-points, 7 steps) on 16 vCPUs (Intel Xeon), summing to 5.4 min.", "r²SCAN single point, 7 runs: from 15 s (16 atoms, 72 k-points) to 62 s (48 atoms, 5 k-points, cell with vacuum) on 4 vCPUs (Intel Xeon), summing to 3.7 min.", "r²SCAN single point, 5 runs (cell with vacuum): from 19 s (48 atoms, 10 k-points) to 83 s (80 atoms, 16 k-points) on 16 vCPUs (Intel Xeon), summing to 4.1 min.", "r²SCAN single point with band energies, 3 runs (cell with vacuum): from 46 s (32 atoms, 36 k-points, bands at 23 k-points) to 2.9 min (80 atoms, 16 k-points, bands at 21 k-points) on 16 vCPUs (Intel Xeon), summing to 6.2 min.", "r²SCAN single point with band energies, 2 runs (16 atoms, bands at 1 k-point): 12 s (36 k-points) and 16 s (98 k-points) on 4 vCPUs (Intel Xeon).", "HSE06 single point, 4 runs: from 18 s (16 atoms, 16 k-points, cell with vacuum) to 3.4 min (48 atoms, 10 k-points, cell with vacuum) on 16 vCPUs, summing to 6.8 min.", "Together these used 8.6 vCPU-hours.", "These runs were for 3 cuts of its faces together."]}}